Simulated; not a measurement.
{"formula": "RhGeRuO6", "space_group": "P4_2nm", "property": "electric field gradients and quadrupole couplings", "method": {"name": "r²SCAN", "program": "dft", "known_error": "In our tests on 74 crystals, none a known magnet or with a U, 83 quadrupole couplings lay typically 10% from the measured ones, but small ones can be far off, and in four salts with nearly degenerate d orbitals Fe's Mössbauer splittings were mostly 1.6 to 3 times too large."}, "notes": ["The gradients are for atoms at rest. Vzz is the tensor's principal value of largest size. A coupling is the size of eQVzz/h, for the isotope's tabulated quadrupole moment Q (Stone, IAEA, INDC(NDS)-0833, 2021). A site's number counts its element's sites in the structure's order.", "The gradients are those of the magnetic state, whose order, uneven filling of the orbitals or slight distortion can give a site a gradient or an asymmetry that the structure's symmetry forbids. Where it makes a site's atoms differ, the largest is given. An NQR line leaves out the hyperfine field of that order, which would split it.", "The remaining notes are on the crystal's structure and ground state.", "Without a U, r²SCAN can turn an insulating oxide or halide with moments into a metal.", "r²SCAN can give a metal moments that are too large, or that the real one lacks, and can choose the wrong order."], "caution": "Some of these results are doubtful; see the notes after them.", "values": {"sites": {"Rh": {"Vzz_1e21_V_per_m2": -5.6, "asymmetry": 0.43}, "Ge": {"Vzz_1e21_V_per_m2": 3.9, "asymmetry": 0.04, "isotope": "73Ge", "quadrupole_coupling_size_MHz": 18.5, "highest_NQR_line_MHz": 3.08}, "Ru": {"Vzz_1e21_V_per_m2": 18.3, "asymmetry": 0.22, "isotope": "101Ru", "quadrupole_coupling_size_MHz": 204, "highest_NQR_line_MHz": 60.7}, "O1": {"Vzz_1e21_V_per_m2": -7.88, "asymmetry": 0.32, "Vzz_axis": "at right angles to c", "isotope": "17O", "quadrupole_coupling_size_MHz": 4.88, "highest_NQR_line_MHz": 1.44}, "O2": {"Vzz_1e21_V_per_m2": -9.3, "asymmetry": 0.07, "Vzz_axis": "at right angles to c", "isotope": "17O", "quadrupole_coupling_size_MHz": 5.76, "highest_NQR_line_MHz": 1.73}, "O3": {"Vzz_1e21_V_per_m2": -9.11, "asymmetry": 0.48, "Vzz_axis": "at right angles to c", "isotope": "17O", "quadrupole_coupling_size_MHz": 5.64, "highest_NQR_line_MHz": 1.62}}}, "structure": {"cell": {"a": 4.465, "c": 9.11}, "sites": [["Rh", "2a", 0, 0, 0], ["Ge", "2a", 0, 0, 0.3324], ["Ru", "2a", 0, 0, 0.6634], ["O", "4c", 0.1899, 0.1899, 0.495], ["O", "4c", 0.1938, 0.1938, 0.1719], ["O", "4c", 0.2003, 0.2003, 0.8313]], "relaxed_in": "r²SCAN", "starting_structure": "a calculated one from the Alexandria database"}, "ground_state": {"method": "r²SCAN", "program": "dft", "energy_above_hull_meV_per_atom": 47, "magnetic_order": "ferromagnetic"}, "notes_on_the_results": {"notes": ["By Löwdin's projections, O1's p orbital along the axis of Vzz holds 1.75 electrons, and the two across it 1.58 each on average; O2's p orbital along the axis of Vzz holds 1.77 electrons, and the two across it 1.57 each on average; O3's p orbital along the axis of Vzz holds 1.78 electrons, and the two across it 1.57 each on average. These counts move charge from anions to cations, so they compare only between sites with like neighbours, and to about 0.03 electron. In our tests such counts followed large changes of a gradient, but not always those of about 10%.", "At Rh, Ge and Ru, a coarser mesh of k-points may change the gradient by up to a quarter, or by 0.04 × 10²¹ V/m² where it is small.", "The remaining notes are on the crystal's structure and ground state.", "The ground state leaves out spin–orbit coupling, which is strong on Ru, and can change or remove the moments, and with them the order and any gap."]}, "run_times": {"this_property": ["r²SCAN single point with electric field gradients, 2 runs (18 atoms, spin-polarised): 52 s (980 k-points) and 52 s (486 k-points) on 16 vCPUs (AMD EPYC).", "r²SCAN single point (18 atoms, 512 k-points, spin-polarised): 79 s on 16 vCPUs (Intel Xeon).", "Together these used 49 vCPU-minutes."]}}